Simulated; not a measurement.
{"formula": "TiMoSi", "space_group": "Pnma", "property": "orbital make-up of the electronic states", "method": {"name": "r²SCAN, with Löwdin's projections of the states", "program": "our DFT code", "known_error": "In our tests on 61 crystals, our DFT code and VASP agreed within 0.05 eV on a centre and 1 point on a share nine times in ten, but another choice of orbitals often changes a share by 10 to 60% of itself, and typically moves a centre by 0.1 eV, or by 0.3 for an early metal's d and 0.7 for a metal's p."}, "notes": ["Our DFT code projects the states on free atoms' orbitals, made orthogonal by Löwdin's method, and our own script averages over energy, so counts and shares are approximate.", "A shell's centre is the mean energy of the middle 80% of its filled states, over all its element's atoms, and its marks are the means around their 10% and 90% points. Its count includes its share of the bonds, so a formally empty shell has one too.", "Energies are from the Fermi level, and states are counted down to −17 eV. A shell may have gaps between its marks, so its centre is a mean and needn't be a level. Weight in a distant band can pull a mark far out, and the centre too.", "Densities of states are of both spins, and are converged to about 5%, except beside narrow peaks and in dips. Those at the Fermi level are averaged over about 0.1 eV, so beside a steep edge they take in its tail.", "The rest of the states lies in shells that aren't named, such as most elements' outer s, or in no orbital, as between the atoms. Most metals' empty p shells aren't projected on, so their neighbours' counts and shares take in part of that weight."], "structure": {"cell": {"a": 6.724, "b": 3.352, "c": 8.053}, "sites": [["Ti", "4c", 0.0476, 0.25, 0.1678], ["Mo", "4c", 0.1354, 0.25, 0.5647], ["Si", "4c", 0.2487, 0.25, 0.8617]], "relaxed_in": "r²SCAN", "starting_structure": "a calculated one from the Alexandria database"}, "values": {"filled_shells": {"Ti 3d": {"electrons_per_atom": 2.9, "centre_eV": -2.03, "lower_mark_eV": -5.0, "upper_mark_eV": -0.6}, "Mo 4d": {"electrons_per_atom": 5.4, "centre_eV": -2.8, "lower_mark_eV": -5.6, "upper_mark_eV": -1.1}, "Si 3p": {"electrons_per_atom": 3.0, "centre_eV": -3.67, "lower_mark_eV": -5.5, "upper_mark_eV": -1.6}}, "states_at_the_fermi_level_per_eV_per_atom": 0.46, "mean_states_per_eV_per_atom_in_ranges_from_the_fermi_level": {"−1.5 to 0 eV": 0.57, "−0.3 to 0 eV": 0.41, "0 to 0.3 eV": 0.52, "0 to 1.5 eV": 0.75}, "shares_at_the_fermi_level_percent": {"Ti 3d": 49, "Mo 4d": 40, "Si 3p": 6, "the rest": 5}, "states_at_the_fermi_level_per_eV_per_atom_of_its_element": {"Ti 3d": 0.68, "Mo 4d": 0.56, "Si 3p": 0.078}}, "ground_state": {"method": "r²SCAN", "program": "our DFT code", "energy_above_hull_meV_per_atom": 0, "magnetic_order": "none"}, "notes_on_the_results": {"notes": ["Within 1.5 eV of the Fermi level the density of states, per eV and atom and averaged over about 0.1 eV, is highest (1.23) at the lower end of that range. Within 1.5 eV of the Fermi level it is lowest (0.21) at −0.45 eV."]}, "run_times": {"this_property": ["Our DFT code, r²SCAN single point with density of states (12 atoms, 330 k-points, 1,600-point k-mesh for the density of states): 27 s on 16 vCPUs (AMD EPYC)."]}}